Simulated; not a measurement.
{"material": "amorphous Zn₅₇In₄₃ oxide", "family": "amorphous oxide semiconductors", "design": {"base": "In", "second": "Zn", "second_percent": 57, "third": null, "third_percent": 0, "fourth": null, "fourth_percent": 0}, "nominal_atomic_percent": {"In": 19.41, "O": 54.85, "Zn": 25.73}, "method": "One cell of this glass, which learned potentials quenched from the melt and DFT then relaxed. One cell's values scatter about the glass's. Springs kept the hot anions from pairing. So fast a quench leaves more disorder than a real glass has, and the composition may really crystallise or unmix. VASP then calculated the cells in r²SCAN+rVV10 at one k-point, without spin. A cell counts as relaxed if no force is over 0.15 eV/Å. A learned potential proposes how the ions follow a strain or a field, and directions in which it slides are pinned. That can leave one cell's modulus a fifth too high. The moduli are Voigt's averages, an upper bound. Neighbours are counted within 1.32 times the cation's usual distance to its three nearest anions, and their means are over the cations. The mean bond length averages each kind of bond's median. The formation energy is from the elements' crystals and molecules, whose runs had their own cutoff and k-meshes, with no correction. The electrons' responses are plain r²SCAN's. ε∞ is from our DFT code, by perturbation theory on a 3×3×3 mesh, with the cells as VASP had relaxed them. The ions' part of κ is VASP's, with Born charges from a finite field at one k-point. The spectrum is VASP's, of independent electrons on a 3×3×3 mesh, with the empty bands raised by HSE06's shift. Tauc's line is fitted where α is 30,000 to 200,000 per cm, and no gap is given where it ends well below the cells' lowest transitions. The index is at 633 nm, from our DFT code's ε∞, with that spectrum's dispersion.", "check_against_measurements": {"summary": "Against measurements on dense films and bulk glasses of oxides and oxynitrides, this method's mean error, and its root-mean-square error in a change, were: density 1% low and 5% (45 cases); Young's modulus 18% low and 21% (29 cases); index 1% high and 3% (34 cases); dielectric constant κ 3% low and 37% (76 cases); Tauc gap 13% low and 23% (31 cases, and 1 with no value). Over amorphous materials of all sorts, they were 1% high and 2% for 50 bond lengths, and 1% high and 13% for 53 coordination numbers. No formation energy or thermal conductivity was compared. Those cases had ε∞ from VASP's finite field at one k-point, so the index and κ with our DFT code's ε∞ haven't been compared with measurements.", "properties": {"density": {"bar": "met", "least_change_taken_as_resolved": "12%"}, "Young's modulus": {"bar": "missed, with an error in a change of 21% (23% among films), against a bar of 11% and 64% for predicting no change", "least_change_taken_as_resolved": "26%"}, "refractive index": {"bar": "missed, with an error in a change of 4.1% among films, against a bar of 3.5% and 19% for predicting no change", "least_change_taken_as_resolved": "7%"}, "dielectric constant κ": {"bar": "missed, with an error in a change of 37% (45% among films), against a bar of 15% and 90% for predicting no change", "least_change_taken_as_resolved": "57%"}, "mean bond length": {"bar": "missed, with an error in a change of 2.7% among films, against a bar of 2% and 22% for predicting no change", "least_change_taken_as_resolved": "4%"}, "mean coordination number": {"bar": "missed, with an error in a change of 13% (15% among films), against a bar of 10% and 69% for predicting no change", "least_change_taken_as_resolved": "17%"}}}, "atoms_in_the_cell": {"In": 20, "O": 56, "Zn": 26}, "density_g_per_cm3": 6.286, "youngs_modulus_gpa": 101.995, "mean_coordination": 4.717, "mean_bond_length_angstrom": 2.073, "formation_energy_ev_per_atom": -1.648, "static_dielectric_constant": 15.232, "refractive_index": 2.236, "bulk_modulus_gpa": 103.929, "shear_modulus_gpa": 38.159, "electronic_dielectric_constant": 4.57, "hse06_gap_between_levels_at_gamma_ev": 2.04, "failures": [], "structure_from_the_learned_potential": {"cubic_cell_side_angstrom": 10.905, "positions_angstrom": {"In": [[6.183, 8.521, 6.914], [7.992, 3.34, 5.538], [0.776, 9.644, 1.327], [6.473, 10.362, 9.583], [2.182, 2.224, 0.928], [9.787, 1.605, 10.828], [3.81, 0.055, 7.036], [8.395, 9.818, 1.361], [5.066, 4.486, 0.987], [7.148, 3.895, 8.921], [10.483, 4.672, 10.784], [0.92, 10.677, 8.833], [3.741, 9.059, 4.331], [2.868, 6.962, 1.403], [4.157, 10.314, 1.435], [5.9, 7.326, 2.601], [5.741, 5.747, 5.593], [9.502, 1.014, 3.48], [0.549, 7.363, 9.677], [10.846, 4.177, 2.95]], "O": [[10.154, 0.305, 1.542], [3.625, 3.108, 2.079], [4.111, 5.897, 10.52], [7.685, 8.785, 10.604], [4.186, 5.769, 2.507], [2.874, 2.79, 9.924], [8.428, 1.807, 7.046], [6.477, 1.853, 4.935], [10.28, 6.117, 3.833], [1.463, 3.926, 4.313], [5.201, 8.731, 8.966], [7.59, 0.55, 2.436], [8.518, 10.575, 4.836], [6.35, 3.167, 2.124], [10.678, 9.553, 10.14], [5.267, 0.517, 0.135], [7.284, 5.049, 4.309], [7.508, 7.087, 6.183], [2.026, 8.319, 0.046], [2.945, 10.693, 8.93], [4.593, 8.334, 1.319], [5.146, 7.557, 4.562], [4.72, 10.633, 3.372], [0.986, 5.284, 9.447], [3.154, 4.54, 7.693], [7.952, 0.699, 10.593], [5.458, 0.94, 8.259], [4.84, 6.78, 7.212], [10.829, 10.303, 7.107], [4.5, 4.152, 4.86], [9.289, 4.874, 6.489], [9.333, 4.799, 1.627], [6.742, 5.926, 1.293], [7.199, 6.018, 9.118], [7.73, 9.788, 7.895], [0.576, 0.908, 4.236], [2.581, 9.738, 5.856], [6.328, 3.923, 6.997], [1.401, 6.486, 5.904], [2.266, 0.174, 1.101], [9.951, 7.562, 8.118], [7.496, 8.615, 2.957], [5.831, 3.237, 10.322], [2.159, 8.354, 3.019], [1.982, 7.906, 8.2], [3.039, 1.929, 6.572], [0.242, 1.665, 9.266], [10.688, 8.613, 5.022], [0.535, 3.101, 6.863], [10.074, 8.646, 2.171], [9.288, 3.017, 3.888], [9.773, 6.72, 10.8], [0.247, 2.931, 1.046], [1.096, 5.728, 1.633], [9.093, 3.442, 9.622], [5.523, 10.23, 5.976]], "Zn": [[6.564, 1.076, 6.71], [5.327, 2.789, 3.701], [9.054, 8.798, 4.079], [2.845, 4.826, 9.593], [9.944, 2.645, 7.948], [5.305, 6.706, 9.182], [3.097, 4.494, 3.506], [4.356, 3.415, 6.663], [7.704, 4.491, 2.479], [8.579, 6.301, 7.685], [10.2, 6.736, 1.871], [1.457, 2.216, 5.314], [9.054, 8.977, 9.137], [6.727, 1.64, 0.993], [0.787, 10.278, 5.287], [2.886, 6.432, 7.146], [0.948, 7.289, 4.138], [0.426, 8.091, 6.818], [7.823, 6.799, 10.851], [3.283, 8.8, 9.392], [9.012, 10.79, 6.698], [0.408, 4.864, 6.086], [8.777, 6.192, 4.963], [6.581, 10.857, 4.052], [1.969, 2.863, 8.129], [4.545, 1.847, 9.718]]}}, "structure_relaxed_by_dft": {"cubic_cell_side_angstrom": 10.892, "positions_angstrom": {"In": [[6.173, 8.505, 6.9], [7.96, 3.338, 5.519], [0.792, 9.623, 1.335], [6.472, 10.355, 9.564], [2.181, 2.223, 0.97], [9.791, 1.592, 10.807], [3.802, 0.038, 7.042], [8.401, 9.8, 1.353], [5.071, 4.476, 0.994], [7.129, 3.874, 8.908], [10.45, 4.661, 10.755], [0.927, 10.665, 8.824], [3.745, 9.06, 4.326], [2.874, 6.953, 1.395], [4.165, 10.304, 1.434], [5.906, 7.292, 2.615], [5.724, 5.728, 5.593], [9.486, 1.025, 3.463], [0.549, 7.357, 9.659], [10.837, 4.181, 2.941]], "O": [[10.164, 0.306, 1.541], [3.64, 3.087, 2.124], [4.107, 5.902, 10.524], [7.672, 8.78, 10.587], [4.187, 5.764, 2.507], [2.857, 2.794, 9.947], [8.41, 1.806, 7.022], [6.454, 1.857, 4.916], [10.266, 6.106, 3.837], [1.454, 3.928, 4.312], [5.201, 8.726, 8.95], [7.585, 0.547, 2.417], [8.508, 10.575, 4.824], [6.35, 3.161, 2.121], [10.66, 9.55, 10.131], [5.268, 0.513, 0.128], [7.274, 5.064, 4.304], [7.503, 7.077, 6.186], [2.024, 8.31, 0.046], [2.95, 10.689, 8.941], [4.598, 8.323, 1.342], [5.139, 7.547, 4.564], [4.696, 10.656, 3.376], [0.986, 5.276, 9.44], [3.151, 4.518, 7.7], [7.95, 0.711, 10.557], [5.447, 0.937, 8.245], [4.83, 6.769, 7.206], [10.824, 10.285, 7.097], [4.497, 4.143, 4.858], [9.269, 4.85, 6.489], [9.322, 4.804, 1.62], [6.735, 5.912, 1.285], [7.19, 5.996, 9.105], [7.718, 9.777, 7.872], [0.573, 0.924, 4.216], [2.57, 9.717, 5.855], [6.319, 3.921, 6.985], [1.404, 6.479, 5.885], [2.27, 0.174, 1.117], [9.953, 7.554, 8.098], [7.481, 8.606, 2.955], [5.808, 3.233, 10.309], [2.158, 8.363, 3.005], [1.988, 7.899, 8.193], [3.032, 1.908, 6.572], [0.253, 1.671, 9.239], [10.676, 8.609, 5.008], [0.536, 3.097, 6.85], [10.067, 8.633, 2.168], [9.269, 3.027, 3.875], [9.76, 6.715, 10.772], [0.244, 2.931, 1.048], [1.106, 5.733, 1.648], [9.074, 3.43, 9.611], [5.503, 10.206, 5.958]], "Zn": [[6.548, 1.066, 6.686], [5.256, 2.735, 3.664], [9.039, 8.786, 4.075], [2.847, 4.815, 9.601], [9.923, 2.656, 7.925], [5.299, 6.692, 9.168], [3.09, 4.522, 3.533], [4.351, 3.391, 6.659], [7.705, 4.471, 2.49], [8.58, 6.287, 7.688], [10.17, 6.732, 1.864], [1.472, 2.215, 5.31], [9.044, 8.964, 9.114], [6.722, 1.653, 0.972], [0.79, 10.276, 5.263], [2.876, 6.406, 7.143], [0.947, 7.285, 4.116], [0.439, 8.092, 6.796], [7.806, 6.794, 10.834], [3.291, 8.786, 9.39], [9.012, 10.776, 6.688], [0.401, 4.857, 6.062], [8.769, 6.203, 4.964], [6.573, 10.846, 4.039], [1.95, 2.853, 8.142], [4.515, 1.837, 9.699]]}}, "run_times": ["r²SCAN response to a field in our DFT code, 4 runs (102 to 104 atoms): 32 to 34 s each on one H100."]}